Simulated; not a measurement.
{"formula": "Fe3CrV2(PO4)6", "space_group": "P1", "property": "orbital make-up of the electronic states", "method": {"name": "r²SCAN+U (U = 2.5 eV on Fe, 1 eV on Cr and 1 eV on V), with Löwdin's projections of the states", "program": "our DFT code", "known_error": "In our tests on eleven compounds of Cr to Ni, VASP's U, which acts on other orbitals than our DFT code's, gave the d states 1 to 9 points more of the valence edge, in one made the lowest empty state another band's, and moved the d states' centre up by up to 0.4 eV and the anion's p down by up to 0.6 in the five where those were compared, while another choice of orbitals often changes a share by 10 to 60% of itself."}, "notes": ["Our DFT code projects the states on free atoms' orbitals, made orthogonal by Löwdin's method, and our own script averages over energy, so counts and shares are approximate.", "A shell's centre is the mean energy of the middle 80% of its filled states, over all its element's atoms, and its marks are the means around their 10% and 90% points. Its count includes its share of the bonds, so a formally empty shell has one too.", "What a shell has below the lowest energy that is counted, as in the 2s bands of N, O and F, is left out, so its count can be short.", "Energies are from the valence-band top, and states are counted down to −12 eV. A shell may have gaps between its marks, so its centre is a mean and needn't be a level. Weight in a distant band can pull a mark far out, and the centre too.", "The U lowers the filled states of the shell that it acts on and raises the empty ones, so these figures depend on its size.", "The shares of the highest filled and the lowest empty state are means over any states that are degenerate with them. Those within 0.3 eV can differ, since a flatter band nearby can outweigh that state.", "The rest of the states lies in shells that aren't named, such as most elements' outer s, or in no orbital, as between the atoms. Most metals' empty p shells aren't projected on, so their neighbours' counts and shares take in part of that weight.", "The remaining notes are on the crystal's structure and ground state.", "In our tests on oxides, the gap in r²SCAN with a U missed measured ones by 0.5 eV on average, and was about as often too wide as too narrow.", "r²SCAN+U can choose the wrong magnetic order, or give one to a crystal that really has none.", "With a U, an order of the d orbitals can distort a crystal far more than it really does."], "caution": "The crystal's structure or ground state is in some doubt; see the notes after the results.", "values": {"filled_shells": {"Fe 3d": {"electrons_per_atom": 5.6, "centre_eV": -6.16, "lower_mark_eV": -8.3, "upper_mark_eV": -2.3}, "Cr 3d": {"electrons_per_atom": 4.0, "centre_eV": -2.26, "lower_mark_eV": -6.3, "upper_mark_eV": -0.1}, "V 3d": {"electrons_per_atom": 3.0, "centre_eV": -2.12, "lower_mark_eV": -6.5, "upper_mark_eV": -0.3}, "P 3p": {"electrons_per_atom": 1.0, "centre_eV": -5.86, "lower_mark_eV": -7.7, "upper_mark_eV": -2.9}, "O 2p": {"electrons_per_atom": 5.1, "centre_eV": -3.66, "lower_mark_eV": -7.5, "upper_mark_eV": -1.1}}, "shares_within_0.3_eV_of_the_valence_band_top_percent": {"O 2p": 45, "Cr 3d": 36, "V 3d": 14, "Fe 3d": 1, "P 3p": 1, "the rest": 3}, "shares_within_0.3_eV_of_the_conduction_band_bottom_percent": {"V 3d": 84, "O 2p": 10, "Fe 3d": 4, "P 3p": 1, "the rest": 1}, "shares_of_the_highest_filled_state_percent": {"O 2p": 47, "Cr 3d": 32, "V 3d": 18, "Fe 3d": 1, "P 3p": 1, "the rest": 2}, "shares_of_the_lowest_empty_state_percent": {"V 3d": 85, "O 2p": 10, "Fe 3d": 3, "P 3p": 1, "the rest": 1}, "other_spins_edge_below_the_valence_band_top_eV": 0.33, "other_spins_edge_above_the_conduction_band_bottom_eV": 0.11, "top_and_bottom_have_opposite_spins": true}, "structure": {"cell": {"a": 8.299, "b": 8.301, "c": 8.377, "alpha": 61.71, "beta": 61.73, "gamma": 62.06}, "sites": [["Fe", "1a", 0, 0, 0], ["Fe", "1a", 0.2102, 0.2098, 0.2035], ["Fe", "1a", 0.5009, 0.5003, 0.5001], ["Cr", "1a", 0.714, 0.7139, 0.7094], ["V", "1a", 0.3549, 0.354, 0.352], ["V", "1a", 0.8572, 0.8558, 0.852], ["P", "1a", 0.1051, 0.8047, 0.3988], ["P", "1a", 0.309, 0.6043, 0.8978], ["P", "1a", 0.4044, 0.1043, 0.8037], ["P", "1a", 0.6056, 0.9025, 0.3084], ["P", "1a", 0.8066, 0.4024, 0.1011], ["P", "1a", 0.9011, 0.3105, 0.6017], ["O", "1a", 0.0316, 0.8473, 0.2448], ["O", "1a", 0.1037, 0.7599, 0.9115], ["O", "1a", 0.1064, 0.2944, 0.4481], ["O", "1a", 0.1775, 0.9617, 0.3569], ["O", "1a", 0.249, 0.0286, 0.8486], ["O", "1a", 0.2598, 0.6012, 0.4132], ["O", "1a", 0.2912, 0.4508, 0.1009], ["O", "1a", 0.3479, 0.5302, 0.7453], ["O", "1a", 0.3653, 0.1737, 0.9596], ["O", "1a", 0.4186, 0.2589, 0.6026], ["O", "1a", 0.4514, 0.1081, 0.2906], ["O", "1a", 0.4652, 0.6778, 0.8539], ["O", "1a", 0.5285, 0.749, 0.3499], ["O", "1a", 0.6036, 0.4153, 0.2559], ["O", "1a", 0.6099, 0.9493, 0.7874], ["O", "1a", 0.6756, 0.8608, 0.4644], ["O", "1a", 0.7496, 0.3498, 0.5251], ["O", "1a", 0.7604, 0.9163, 0.1058], ["O", "1a", 0.7921, 0.6075, 0.9456], ["O", "1a", 0.8505, 0.2488, 0.0257], ["O", "1a", 0.8569, 0.4662, 0.674], ["O", "1a", 0.9134, 0.1059, 0.7575], ["O", "1a", 0.9507, 0.7888, 0.602], ["O", "1a", 0.9623, 0.362, 0.1725]], "relaxed_in": "r²SCAN+U (U = 2.5 eV on Fe, 1 eV on Cr and 1 eV on V)", "starting_structure": "a calculated one from the Materials Project"}, "ground_state": {"method": "r²SCAN+U", "program": "our DFT code", "energy_above_hull_meV_per_atom": 39, "magnetic_order": "ferrimagnetic"}, "notes_on_the_results": {"notes": ["The remaining notes are on the crystal's structure and ground state.", "The crystal's structure is within 0.1 Å of space group R3.", "The crystal's relaxation began in space group R3 with 36 atoms in the primitive cell, and didn't keep that symmetry.", "The electrons with a U may settle in several states, and this is the lowest that a search found in this cell."]}, "run_times": {"this_property": ["Our DFT code, r²SCAN+U single point with density of states (36 atoms, 4×4×4 k-mesh, 8×8×8 k-mesh for the density of states, spin-polarised): 11 min on 16 vCPUs (AMD EPYC)."]}}